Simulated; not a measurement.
{"formula": "Na3TlF7", "space_group": "Cm", "property": "magnetic ground state among collinear orders", "method": {"name": "r²SCAN", "program": "dft", "known_error": "On oxides and halides that come out as metals without a U in our tests, it told rightly whether a magnet has a net moment or is an antiferromagnet in 25 of 44, and gave moments to 32 of 38 that have no magnetic order. Its competing phases and elements may have used any of our builds. Put on one zero, their energies agreed within 0.13 meV per atom in nine of ten, but about one magnetic run in fifty ended in another state."}, "notes": ["The moments are spins alone, and a site's is that within a sphere whose radius is about 0.4 of its atom's shortest bond.", "A label such as F4 counts that element's sites, in the structure's order.", "The values with spin–orbit coupling rest on a further run, with no atom moved and the spins started along c. All the others leave it out.", "Without a U, r²SCAN can turn an insulating oxide or halide with moments into a metal.", "r²SCAN can give a metal moments that are too large, or that the real one lacks, and can choose the wrong order."], "caution": "Some of these results are doubtful; see the notes after them.", "values": {"magnetic_order": "ferromagnetic", "kind_of_order_is_decided_in_this_method": false, "net_moment_μB_per_formula_unit": 1.0, "magnetisation_T": 0.078, "site_moments_μB": {"F4": 0.27, "F5": 0.25}, "spin_polarisation_at_fermi_level_percent": -100, "whole_band_gap_of_the_insulating_spin_eV": 4.35, "with_spin_orbit": {"sizes_of_spin_moments_μB": {"F": {"from": 0.0, "to": 0.27}}, "net_spin_moment_μB_per_formula_unit": 1.0}, "without_it_on_the_same_k_points": {"sizes_of_spin_moments_μB": {"F": {"from": 0.0, "to": 0.27}}, "net_spin_moment_μB_per_formula_unit": 1.0}, "list_of_orders": [{"order": "parallel spins", "energy_meV_per_magnetic_atom": 0}, {"order": "spins opposed in none of the F5–F5 pairs at 3.27 Å and all of the F4–F4 pairs at 4.06 Å", "energy_meV_per_magnetic_atom": 0.0}, {"order": "spins opposed in all of the F5–F5 pairs at 3.27 Å and none of the F4–F4 pairs at 4.06 Å", "energy_meV_per_magnetic_atom": 0.4}]}, "structure": {"cell": {"a": 8.091, "b": 7.837, "c": 6.139, "beta": 130.03}, "sites": [["Na", "2a", 0, 0, 0], ["Na", "4b", 0.0016, 0.2756, 0.5658], ["Tl", "2a", 0.5658, 0, 0.1289], ["F", "2a", 0.3651, 0, 0.2427], ["F", "2a", 0.6785, 0, 0.8936], ["F", "2a", 0.8995, 0, 0.5309], ["F", "4b", 0.1205, 0.2303, 0.3047], ["F", "4b", 0.3625, 0.2076, 0.8075]], "relaxed_in": "r²SCAN", "starting_structure": "a calculated one from the Alexandria database"}, "ground_state": {"method": "r²SCAN", "program": "dft", "energy_above_hull_meV_per_atom": 47}, "notes_on_the_results": {"notes": ["By their coarse meshes of k-points, the list's energies can be several meV off.", "The polarisation is averaged over about 0.1 eV, and is negative since it favours the minority spin.", "The magnetic order is undecided, since the lowest states are too close to rank with confidence. One of them has opposed spins and no net moment, and the values are for another.", "This is the lowest state found from 19 collinear starts. The list's distances and energies, per magnetic atom, are from rougher runs with fewer k-points, on the structure relaxed from parallel spins. With the two compared states relaxed and with the full k-points, the best other state lies 0.1 meV per magnetic atom higher. The list leaves out further states, from +1.2 up. The atoms that count as magnetic here are 4/7 of the F.", "It is a half-metal, with its gap in the majority spin."]}}